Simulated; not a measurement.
{"formula": "Mn2AlB2", "space_group": "Cmmm", "property": "surface energy and work function", "of": {"face": "(1 1 0)", "termination": "Mn, with B at 0.42 Å beneath it as cut"}, "method": {"name": "r²SCAN on a slab", "program": "dft", "known_error": "In our r²SCAN tests on four faces of Fe and Ni, work functions were 0.25 to 1.0 eV too low, and Fe's mean surface energy matched measurement; other magnets' are untested."}, "notes": ["The slab was started in the crystal's magnetic order, and no other was tried at the face.", "The surface stress is rough: in our test on one face of a metal, it went from 0.8 to 1.9 N/m with the mesh and the thickness.", "The moments are sizes, for each element's outermost atoms, however deep those lie. Each is within a sphere whose radius is about 0.4 of its atom's shortest bond, so a change in that bond at the face changes the value by that alone.", "The slab is bare and stoichiometric. A learned potential (PET-OMat) chose its cut and starting positions, from which r²SCAN relaxed it. A reconstruction may have been missed, and no other thickness was tried.", "The remaining notes are on the crystal's structure and ground state.", "r²SCAN can give a metal moments that are too large, or that the real one lacks, and can choose the wrong order."], "structure": {"cell": {"a": 2.965, "b": 11.079, "c": 2.921}, "sites": [["Mn", "4i", 0, 0.1442, 0], ["Al", "2c", 0.5, 0, 0.5], ["B", "4j", 0, 0.2924, 0.5]], "relaxed_in": "r²SCAN", "starting_structure": "a measured one from the Crystallography Open Database", "slab": {"atoms": 40, "thickness_A": 11.5, "surface_cell": {"a": 5.84, "b": 5.73, "gamma": 90.0}}}, "values": {"surface_energy_J_per_m2": 2.65, "work_function_eV": 4.57, "tensile_surface_stress_averaged_over_directions_N_per_m": 2.3, "outer_atoms_move_out_from_slab_middle_A": {"Mn": 0.07}, "moment_within_spheres_of_topmost_atoms_μB": {"Mn": 3.23}, "their_moment_within_spheres_in_the_crystal_μB": {"Mn": 2.39}}, "ground_state": {"method": "r²SCAN", "program": "dft", "energy_above_hull_meV_per_atom": 0, "magnetic_order": "antiferromagnetic"}, "notes_on_the_results": {"notes": ["The cut breaks 23.9 Mn–Al (2.62 Å), 23.9 Mn–B (2.20 Å), 17.9 Mn–Mn (2.77 to 2.96 Å), 6.0 Al–Al (2.96 Å) and 6.0 B–B (1.75 Å) bonds per nm², for the two new faces together.", "Another cut of this face gives 2.91 J/m²."]}, "run_times": {"this_property": ["The learned potential PET-OMat, first guess at the structure, which DFT may not use (10 atoms): 8 s on 4 vCPUs (AMD EPYC).", "The learned potential PET-OMat, screening and relaxations of candidate slabs, 4 runs: from 38 s (at most 179 atoms, 1 face) to 73 s (at most 96 atoms, 12 faces) on 16 vCPUs (Intel Xeon), summing to 3.5 min.", "r²SCAN relaxation in a fixed cell, 7 runs (spin-polarised, cell with vacuum): from 2.8 min (40 atoms, 49 k-points, 5 steps) to 17 min (80 atoms, 28 k-points, 5 steps) on 16 vCPUs, summing to 54 min.", "r²SCAN single point, 13 runs (spin-polarised): from 57 s (10 atoms, 2,300 k-points) to 16 min (80 atoms, 50 k-points, cell with vacuum) on 16 vCPUs, summing to 48 min.", "Together these used 28 vCPU-hours.", "These runs were for 7 cuts of its faces together."]}}